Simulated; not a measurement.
{"formula": "Rh2ZnSn", "space_group": "Fm-3m", "property": "Mössbauer parameters", "of": {"nucleus": "119Sn"}, "method": {"name": "r²SCAN", "program": "dft", "known_error": "In our tests its isomer shifts missed 27 measured ones by 0.12 mm/s on average, and its splittings were typically a quarter off, and too large for tin(II)."}, "notes": ["The parameters are for atoms at rest. Velocities are for the γ ray of 23.87 keV.", "The isomer shift is against CaSnO₃ or SnO₂, from the density at the nucleus by a straight line that is fitted to the measured shifts of 27 sites. How well it ranks similar crystals hasn't been tested.", "The values leave out spin–orbit coupling."], "structure": {"cell": {"a": 6.206}, "sites": [["Rh", "8c", 0.25, 0.25, 0.25], ["Zn", "4a", 0, 0, 0], ["Sn", "4b", 0.5, 0.5, 0.5]], "relaxed_in": "r²SCAN", "starting_structure": "a calculated one from the Open Quantum Materials Database"}, "values": {"sites": {"Sn": {"isomer_shift_mm_per_s": 1.22, "quadrupole_splitting_mm_per_s": 0}}}, "ground_state": {"method": "r²SCAN", "program": "dft", "energy_above_hull_meV_per_atom": 10, "magnetic_order": "none"}, "notes_on_the_results": {"notes": ["By Löwdin's projections, Sn's valence shell holds 1.32 s and 2.95 p electrons. These counts move charge from anions to cations, so they compare only between sites with like neighbours, and to about 0.03 electron. In a few test crystals an s electron was worth about +3.6 mm/s of shift, and a p electron −0.4."]}, "run_times": {"this_property": ["r²SCAN single point with electric field gradients, 2 runs (4 atoms): 14 s (19×19×19 k-mesh) and 26 s (26×26×26 k-mesh) on 4 vCPUs (AMD EPYC).", "r²SCAN single point (4 atoms, 15×15×15 k-mesh): 10 s on 4 vCPUs (AMD EPYC).", "Together these used 3.3 vCPU-minutes."]}}